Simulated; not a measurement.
{"formula": "ZnInAlO4", "space_group": "Cmcm", "property": "point defect", "of": {"defect": "Gd on In's site"}, "method": {"name": "r²SCAN supercell at one k-point, searched from several starting structures in PBEsol, relaxed in VASP, given its energies by single points in our DFT code, corrected for its size, and set against HSE06's band edges, with the 4f electrons of Gd held in the core, as many as Gd³⁺ has, but only in VASP", "program": "VASP 6.6.1 for the supercells' structures, with our DFT code for their energies, our DFT code for the band edges and the permittivity, and pydefect 0.10.1 for the correction", "known_error": "This sort of defect wasn't checked systematically, but donors' levels deeper than 0.1 eV were 0.4 eV from measured ones on average, and anion vacancies' 0.6 eV; any level at which the 4f shell of Gd gains or loses an electron is missing, and so is any charge that needs one; formation energies were 0.5 eV off for Schottky and Frenkel pairs, nearly all in halides, and a like calculation of neutral oxygen vacancies was 0.8 eV off. All those tests but the oxygen vacancies' had VASP's energies for the supercells, and not our DFT code's. The cells weren't relaxed again in our DFT code, which would usually change the energies only slightly."}, "notes": ["Charges from +2 to −2 were calculated, in a supercell of 84 atoms whose images lie 9.7 Å apart. There, at one mean-value k-point, away from Γ, VASP relaxed 17 defect structures with PBEsol, and then, with r²SCAN, the best at each charge that the defect held. A relaxation stops, often at its first step in the second functional, once it is predicted to gain under 4 meV more in the first or 8 meV in the second, and that gain is counted. One that runs out of steps may have up to 50 meV left. The size correction (after Kumagai and Oba) uses a static permittivity of 8.0 to 18.5 by axis.", "An electron that might trap itself beside it wasn't sought. Only the nearest neighbours are listed, so longer bonds may be left out. HSE06 often makes so wide a gap too narrow, by a few tenths of an eV or, in the widest, by over 2 eV, so levels may lie further from one edge or both than is given, and one just inside the true gap may be missed. The edges' error also passes into the formation energies of charged states, and of those with a shallow or localised carrier.", "The remaining notes are on the crystal's structure and ground state.", "The gap of an oxide of Zn, Cd, In or tetravalent Sn in r²SCAN is often half the real one."], "caution": "Some of these results are doubtful; see the notes after them.", "values": {"host_band_gap_eV": 3.33, "stable_charges": [0], "transition_levels": [], "formation_energy_with_fermi_level_at_valence_band_top_eV": {"0": 0.45}, "formation_energy_with_fermi_level_in_mid_gap_eV": 0.45, "growth_for_these_energies": {"favours_the_defect": "most", "chemical_potentials_from_elements_at_0_K_eV": {"Gd": -7.74, "In": -2.98}, "in_equilibrium_with": ["the phases into which the crystal would decompose, in its place", "solid In₂O₃ from the Materials Project", "solid ZnO from the Materials Project", "solid ZnAl₂O₄ from the Materials Project", "solid GdAlO₃ from the Materials Project"]}}, "structure": {"cell": {"a": 5.771, "b": 8.797, "c": 6.348}, "sites": [["Zn", "4c", 0, 0.3353, 0.25], ["In", "4a", 0, 0, 0], ["Al", "4c", 0, 0.6494, 0.25], ["O", "8f", 0, 0.2409, 0.5213], ["O", "8g", 0.2355, 0.5143, 0.25]], "relaxed_in": "r²SCAN", "starting_structure": "a calculated one from the Alexandria database"}, "ground_state": {"method": "r²SCAN", "program": "our DFT code", "energy_above_hull_meV_per_atom": 92, "magnetic_order": "none"}, "notes_on_the_results": {"notes": ["Aligned by the mean electrostatic potential, HSE06's valence-band top lies 0.87 eV below r²SCAN's, and its conduction-band bottom 0.22 eV above r²SCAN's, whose gap is 2.24 eV with the supercell's settings. Unless it is said below, a deep level stays put while those edges move, so its depth changes by that edge's shift.", "The formation energies and levels are from single points in our DFT code with r²SCAN, at the same k-point, on the structures that VASP relaxed: the perfect cell's and the defect's at charges of +2 and 0. The elements' energies are our DFT code's too, as the chemical potentials are. The structures, the spins, the orbitals that decide which states count, the trapped hole's binding and the relaxation that follows a capture are VASP's. So are r²SCAN's own gap and band edges above, and the energy by which the perfect crystal traps a carrier, which therefore compares only roughly with the energies here. In our DFT code, Gd's seven 4f electrons are in the valence, with their spins parallel to any others.", "At a charge of 0, it has 6 O at 2.24 to 2.30 Å, where In had 6 O at 2.12 to 2.21 Å. At a charge of +1 the defect has the localised hole. 61% of its orbital is on one O, with 28% in all on two more O nearby. The first O's bond to Al, of 1.72 Å, lengthens by 0.07 Å, its bond to Zn, of 1.90 Å, lengthens by 0.05 Å, and its bond to Gd, of 2.24 Å, lengthens by 0.16 Å. Farther out, two O at 2.90 Å move most, by 0.23 Å inwards.", "These energies put the crystal 92 meV per atom above its competing phases of other formulas, so it is taken as level with them, which narrows the chemical potentials' range or fixes them.", "The following capture's numbers are only for information, and aren't settled, since the energy of one of its two charges isn't. At a charge of +1 the defect can capture an electron from the conduction-band bottom, which frees 2.75 eV. The atoms then move, by 2.7 amu^½ Å in mass-weighted distance, and give 1.08 eV to phonons, so the emission peaks at 1.67 eV. Of that relaxation, 0.35 eV is the correction for the cell's size, mostly for the ions' polarisation beyond it. The motion and its forces are only those within the cell. By the forces that set off that motion, the phonons' mean energy is 55 meV, and so the Huang–Rhys factor is 20. That makes the band 0.57 eV wide at half its height in the cold, and 0.65 eV at 300 K. The two states' parabolas cross 0.65 eV up, which is the classical barrier to capture without light. Any error in HSE06's gap passes into these energies.", "In VASP the 4f electrons of Gd are held in the core, so any band edge, level or trapping that they would bring is left out.", "A hole traps itself beside it by 0.58 eV, and in the perfect crystal by 0.55 eV, both by VASP, so the defect hardly binds it, and the energy and levels at a charge of +1 aren't counted.", "These numbers aren't settled, and are only for information. With the Fermi level at the valence-band top, the formation energy came out at 2.17 eV at a charge of +2 and −0.13 eV at +1. A localised carrier's energy is from an orbital of the distorted cell without it, and moves with its band edge from r²SCAN to HSE06. Counted from the valence-band top, the runs put the level (+1/0) at 0.58 eV.", "O₂ is taken as no richer than at 1000 K and 1 bar, and all else is at 0 K. No growth is in equilibrium with so unstable a crystal. Its own atoms' chemical potentials are on average 0.09 eV higher than those that are used, and one element's may be many times that, which would shift the formation energies, but not the levels."]}, "run_times": {"this_property": ["Our DFT code, r²SCAN single point, 4 runs: from 17 s (14 atoms, 60 k-points) to 55 s (84 atoms, 1 k-point, spin-polarised, charged cell) on 4 vCPUs (Intel Xeon), summing to 2.5 min.", "Our DFT code, HSE06 single point (14 atoms, 64 k-points): 25 s on 16 vCPUs (AMD EPYC).", "Our DFT code, r²SCAN single point with band energies (14 atoms, 180 k-points, bands at 4 k-points): 10 s on 4 vCPUs (Intel Xeon 6975P-C).", "Our DFT code, r²SCAN DFPT Γ-point phonons, permittivity and Born charges with their ground state (14 atoms, 90 k-points, further k-points of its own for the field's response): 3.3 min on 4 vCPUs (Intel Xeon Platinum 8375C).", "pydefect, finite-size charge corrections, 19 runs: 2 to 6 s each on 4 vCPUs (AMD EPYC), summing to 58 s.", "Its runs, timed or not, include those on the perfect crystal, and any on an element, but not those behind its hull of competing phases."]}}